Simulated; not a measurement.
{"formula": "C4H4CdCl2N6", "space_group": "C2/c", "property": "spin–orbit splittings at the band edges", "method": {"name": "r²SCAN with spin–orbit coupling", "program": "dft", "known_error": "In our tests on 11 semiconductors with no atom heavier than tellurium, r²SCAN's split-off energies were typically 5% under the measured ones (in Carrier and Wei, arXiv:cond-mat/0403409), while its gaps are usually too narrow, and its spin splittings have had only one test against measurement (Sakano et al., arXiv:1205.3005)."}, "notes": ["The bands, and so the gap, were made self-consistent with spin–orbit coupling, with no atom moved.", "The crystal has an inversion, which with time reversal keeps every level twofold, so no band's spins are split.", "The remaining notes are on the crystal's structure and ground state.", "The gap in r²SCAN+rVV10 is typically 20 to 30% too narrow, by our tests."], "values": {"r²SCAN_gap_without_the_coupling_eV": 4.45, "r²SCAN_gap_with_the_coupling_eV": 4.44, "valence_top_at": "Γ", "conduction_bottom_at": "Γ", "valence_spin_splitting_meV": 0, "valence_spin_splitting_coefficient_α_eV_Å": 0, "conduction_spin_splitting_meV": 0, "conduction_spin_splitting_coefficient_α_eV_Å": 0}, "structure": {"cell": {"a": 21.226, "b": 6.269, "c": 13.73, "beta": 105.35}, "sites": [["Cd", "8f", 0.0007, 0.3386, 0.3932], ["C", "8f", 0.1141, 0.0198, 0.7204], ["C", "8f", 0.1216, 0.0088, 0.3825], ["C", "8f", 0.1797, 0.4693, 0.8125], ["C", "8f", 0.2447, 0.2619, 0.1172], ["N", "8f", 0.0744, 0.1303, 0.2328], ["N", "8f", 0.0794, 0.1485, 0.3343], ["N", "8f", 0.1452, 0.0977, 0.8132], ["N", "8f", 0.1906, 0.2576, 0.8337], ["N", "8f", 0.2181, 0.073, 0.1081], ["N", "8f", 0.2341, 0.4261, 0.3466], ["H", "8f", 0.1214, 0.0769, 0.6502], ["H", "8f", 0.1372, 0.0207, 0.963], ["H", "8f", 0.1323, 0.47, 0.2728], ["H", "8f", 0.221, 0.4122, 0.092], ["Cl", "4a", 0, 0, 0], ["Cl", "4e", 0, 0.6125, 0.25], ["Cl", "8f", 0.0932, 0.4967, 0.5409]], "relaxed_in": "r²SCAN+rVV10", "starting_structure": "a measured one from the Crystallography Open Database"}, "ground_state": {"method": "r²SCAN+rVV10", "program": "dft", "energy_above_hull_meV_per_atom": 323, "magnetic_order": "none"}, "notes_on_the_results": {"notes": ["Without the coupling, neither edge is a threefold level that lies clear of the other bands, so no split-off energy is given."]}, "run_times": {"this_property": ["r²SCAN single point (68 atoms, 12 k-points): 17 s on 4 vCPUs (AMD EPYC).", "r²SCAN single point (68 atoms, 60 k-points): 3 s on one H100 GPU.", "r²SCAN single point with band energies, 2 runs (68 atoms, 12 k-points): 10 s (bands at 10 k-points) and 21 s (bands at 36 k-points) on 16 vCPUs (AMD EPYC).", "r²SCAN+SOC single point with band energies (68 atoms, 12 k-points, with a search for the band edges over many further k-points): 47 s on 16 vCPUs (AMD EPYC).", "Together these used 22 vCPU-minutes and 3 s of an H100."]}}